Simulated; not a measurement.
{"formula": "TlMn2SnO6", "space_group": "P1", "property": "relaxed structure and formation energy", "method": {"name": "r²SCAN+U (U = 1.7 eV on Mn)", "program": "our DFT code", "known_error": "On oxides and halides with a U in our tests, it missed measured formation enthalpies by 0.03 eV per atom and volumes by 1% on average. Its competing phases and elements may have used any of our builds. Put on one zero, their energies agreed within 0.13 meV per atom in nine of ten, but about one magnetic run in fifty ended in another state."}, "notes": ["A learned potential took the relaxation's first steps, and DFT finished it. No distortion of lower symmetry was looked for, except any that an order of spins or orbitals brings, so the crystal may be unstable against one.", "The values with spin–orbit coupling rest on a further run, with no atom moved and the spins started along c. All the others leave it out. In our tests on six compounds, our DFT code and VASP differed by 0.01 eV per atom on average in the coupling's effect on the formation energy.", "The hull is built from a list of measured and predicted phases of these elements, in the same method. Most of those were relaxed by a learned potential and then loosely by DFT, which in a few left the potential's cell as it was.", "The energies of the metals with a U, and of O₂, F₂ and Cl₂, each have a shift that is fitted to measured formation enthalpies.", "A label such as Mn1 counts that element's sites, in the structure's order.", "The formation energy is relative to hcp Tl, Mn's fitted energy, grey Sn and O₂'s fitted energy.", "Our list of phases has no other structure of this formula, so none was compared.", "Its gap is called direct or indirect in the zone of the magnetic cell, which is twice as large as the crystal's primitive cell and folds its bands.", "In our tests on oxides, the gap in r²SCAN with a U missed measured ones by 0.5 eV on average, and was about as often too wide as too narrow.", "r²SCAN+U can choose the wrong magnetic order, or give one to a crystal that really has none."], "caution": "Some of these results are doubtful; see the notes after them.", "values": {"formation_energy_eV_per_atom": -1.687, "energy_above_hull_meV_per_atom": 95, "band_gap_eV": 0.28, "gap_is_direct": false, "least_direct_gap_eV": 0.35, "density_g_per_cm3": 7.26, "volume_Å3_per_atom": 12.11, "magnetic_order": "antiferromagnetic", "kind_of_order_is_decided_in_this_method": true, "net_moment_μB_per_formula_unit": 0.0, "formation_energy_with_spin_orbit_eV_per_atom": -1.675, "band_gap_with_spin_orbit_eV": 0.29, "dimensions_of_bonding": 3, "is_polar": true, "nearest_neighbours_Å": {"Mn–O": 1.95, "Sn–O": 2.01, "Tl–O": 2.17}, "neighbours": {"Tl": "6 O at 2.17 to 2.54 Å [TlO₆ octahedron, uneven bonds, angles 67 to 112°]", "Mn1": "6 O at 1.95 to 2.26 Å [MnO₆ octahedron, uneven bonds, angles 81 to 99°]", "Mn2": "6 O at 2.07 to 2.37 Å [MnO₆ octahedron, uneven bonds, angles 73 to 104°]", "Sn": "6 O at 2.01 to 2.18 Å [SnO₆ octahedron, angles 77 to 104°]", "O1, O3 and O5": "2 Mn at 1.99 to 2.26 Å, 1 Sn at 2.01 to 2.07 Å and 1 Tl at 2.35 to 2.54 Å", "O2 and O6": "2 Mn (1 at 1.95 to 1.96 and 1 at 2.30 to 2.37 Å), 1 Sn at 2.13 to 2.18 Å and 1 Tl at 2.20 Å", "O4": "1 Sn at 2.08 Å, 1 Tl at 2.17 Å and 2 Mn at 2.17 and 2.23 Å"}, "shortest_distances_of_other_pairs_Å": {"Mn–Sn": 3.07, "Tl–Mn": 3.09, "Tl–Sn": 3.72, "Mn–Mn": 3.73}, "lowest_mixture_of_other_formulas": [{"formula": "TlMn4O8", "space_group": "I4/m", "share_of_atoms": 0.433, "formation_energy_eV_per_atom": -1.796, "structure_is_by_analogy": true}, {"formula": "SnO2", "space_group": "P4_2/mnm", "share_of_atoms": 0.2, "formation_energy_eV_per_atom": -1.968, "structure_is_from": "the Materials Project"}, {"formula": "Tl2SnO3", "space_group": "Pnma", "share_of_atoms": 0.2, "formation_energy_eV_per_atom": -1.368, "structure_is_from": "the Materials Project"}, {"formula": "Mn2O3", "space_group": "Pbca", "share_of_atoms": 0.167, "formation_energy_eV_per_atom": -2.018, "structure_is_from": "the Materials Project"}], "energy_above_that_mixture_meV_per_atom": 95}, "structure": {"cell": {"a": 5.303, "b": 5.369, "c": 5.68, "alpha": 62.28, "beta": 89.56, "gamma": 61.58}, "sites": [["Tl", "1a", 0, 0, 0], ["Mn", "1a", 0.2147, 0.5669, 0.6394], ["Mn", "1a", 0.7309, 0.5382, 0.1887], ["Sn", "1a", 0.5181, 0.9628, 0.5539], ["O", "1a", 0.1356, 0.4289, 0.3923], ["O", "1a", 0.3303, 0.7243, 0.8408], ["O", "1a", 0.4187, 0.7498, 0.3776], ["O", "1a", 0.589, 0.0541, 0.8575], ["O", "1a", 0.7998, 0.0696, 0.3515], ["O", "1a", 0.9294, 0.4956, 0.8383]], "relaxed_in": "r²SCAN+U (U = 1.7 eV on Mn)", "before_relaxation": {"source": "a calculated one from the Alexandria database", "space_group": "P1", "cell": {"a": 5.387, "b": 5.443, "c": 5.769, "alpha": 62.28, "beta": 89.64, "gamma": 61.44}, "sites": [["Tl", "1a", 0, 0, 0], ["Mn", "1a", 0.214, 0.5687, 0.6387], ["Mn", "1a", 0.7283, 0.5421, 0.1827], ["Sn", "1a", 0.5173, 0.9655, 0.5517], ["O", "1a", 0.1327, 0.432, 0.389], ["O", "1a", 0.3348, 0.7242, 0.8429], ["O", "1a", 0.4211, 0.7487, 0.3776], ["O", "1a", 0.5881, 0.0561, 0.8567], ["O", "1a", 0.8028, 0.0685, 0.3549], ["O", "1a", 0.9297, 0.4957, 0.8405]]}}, "notes_on_the_results": {"notes": ["Through its 6 O, Tl shares a face with 1 Mn, edges with 3 Mn, and corners with 3 Mn and 6 Sn. Through its 6 O, Mn1 shares a face with 1 Tl, edges with 3 Sn, and corners with 3 Tl and 6 Mn (Mn–O–Mn 129 to 143°). Through its 6 O, Mn2 shares a face with 1 Sn, edges with 3 Tl, and corners with 6 Mn (Mn–O–Mn 129 to 143°) and 3 Sn. Through its 6 O, Sn shares a face with 1 Mn, edges with 3 Mn, and corners with 6 Tl and 3 Mn.", "Occupations of the d shells' natural orbitals, out of 1 for each spin, with U = 1.7 eV on Mn: Mn1, majority 1.00 × 2, 0.99, 0.98, 0.51 and minority 0.22, 0.15, 0.07, 0.06, 0.05; Mn2, majority 1.00, 0.99 × 2, 0.97 × 2 and minority 0.10, 0.08, 0.04, 0.03 × 2.", "The electrons with a U may settle in several states, and this is the lowest that a search found in this cell.", "Spin–orbit coupling changes the gap by at most a third, and on average narrows the direct gaps by under a third of the least one, so the bands are taken not to be inverted by it."]}, "run_times": {"relaxation_and_ground_state": ["The learned potential PET-OMat, first guess at the structure, which DFT may not use (10 atoms): 8 s on 4 vCPUs (AMD EPYC).", "Our DFT code, r²SCAN+U single point, 4 runs (spin-polarised): from 14 s (20 atoms, 24 k-points, light settings) to 39 s (10 atoms, 100 k-points) on 4 vCPUs (AMD EPYC), summing to 90 s.", "Our DFT code, r²SCAN+U single point, 23 runs (spin-polarised): from 12 s (10 atoms, 180 k-points, light settings) to 91 s (20 atoms, 450 k-points) on 16 vCPUs, summing to 8.1 min.", "Our DFT code, r²SCAN+U search for the lowest filling of the orbitals, 2 runs (spin-polarised, light settings): 13 s (20 atoms, 12 k-points) and 28 s (10 atoms, 3×3×3 k-mesh) on 4 vCPUs (AMD EPYC).", "Our DFT code, r²SCAN+U relaxation, 5 runs (spin-polarised): from 40 s (10 atoms, 180 k-points, 10 steps) to 3.3 min (20 atoms, 450 k-points, 6 steps) on 16 vCPUs, summing to 7.6 min.", "Our DFT code, r²SCAN+U single point with band energies, 4 runs (20 atoms, spin-polarised): from 17 s (60 k-points, bands at 14 k-points) to 2.1 min (450 k-points, bands at 275 k-points) on 16 vCPUs (AMD EPYC), summing to 4.6 min.", "Our DFT code, r²SCAN+U+SOC single point with band energies, 2 runs (20 atoms, 60 k-points): 36 s (bands at 14 k-points) and 41 s (with a search for the band edges over many further k-points) on 16 vCPUs (AMD EPYC).", "Together these used 5.9 vCPU-hours."]}}